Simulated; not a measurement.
{"subject": "A step of wet etching: the Si–O bond of SiH₂(OSiH₃)–OSiH₃, attacked in water by OH⁻, with 3 further water molecules", "context": "The cluster is a free molecule that stands for one site of hydrogen silsesquioxane, with no lattice to hold it. The etchant is met in TMAH, KOH and ammonia baths. Clusters and etchants are crossed systematically, so this needn't be a workable etch, and one step's rate isn't a film's etch rate.", "cluster_smiles": "[SiH3]O[SiH2:1][O:2][SiH3]", "etchant_smiles": "[OH-:3]", "numbered_atoms": "1 is the centre, 2 leaves it, and 3 or an atom like it attacks. Protons on N, O, S and halogens are free to move, so the names are of the starting forms.", "total_charge": -1, "method": {"search": "A learned potential (OrbMol-v2), with a correction for the solvent that we fitted to DFT, searched at random for the complexes, intermediates and saddles, with protons passing directly or by way of the other molecules. It kept only paths on which the named etchant breaks the named bond, though a water may bind the centre too, and which leave the cluster's other bonds whole. So an attack by another of the molecules, on another bond or on a capping group may be faster. Most of that search ran on a quicker network that we taught to copy the potential, which then refined the lowest. All structures are closed shells, so no path by way of radicals, or of the solid's own electrons and holes, was searched.", "structures_and_vibrations": "B3LYP-D4 in PySCF, in a C-PCM continuum of water with SMD's radii (but at least 2 Å for metals), then converged the lowest candidates, followed each saddle downhill to both its ends by relaxations in short steps, and gave the vibrations, by differences of its forces. Its basis is def2-SVP on H to F, and def2-TZVP on heavier atoms without the main groups' f functions, with diffuse functions on N, chalcogens and halogens. Every structure, vibration and energy here is from DFT or beyond. ", "energies": "Final energies are single points by PySCF, in the def2-TZVPD basis with density fitting, in SMD's continuum of water at 25 °C, with SMD18's radii for Br and I and at least 2 Å for each metal. Elements past Kr have def2's scalar-relativistic core potentials, and there is no other relativity, no spin–orbit coupling and no counterpoise correction. The second continuum is C-PCM, with 1.2 times the van der Waals radii (1.32 Å for H, and at least 2.4 Å for metals) and no surface tensions. The values in a vacuum are on the same structures. There most ions with two or more negative charges don't bind their last electrons, which only the basis holds in. CCSD(T) is a composite estimate of its basis limit in a vacuum, with ωB97M-V's solvation energy added: Hartree–Fock in quadruple zeta, MP2's correlation extrapolated from triple and quadruple zeta (both by PySCF), and Psi4's DLPNO-CCSD(T) less its local MP2 in triple zeta, with its normal cut-offs, but for a tight one on pairs and looser ones on triples. The bases are jun-cc-pV(n+d)Z for H, B to F and Al to Cl, cc-pwCVnZ for the d block, and aug-cc-pwCVnZ less its highest diffuse shell for the heavier p block, with core potentials from Cu on. The d block's outer cores and the heavier p block's d shells are correlated, and other cores are frozen. On 14 small reactions of ours, the local approximation was 0.014 eV (0.6% of their mean size) from canonical CCSD(T) on average, and at most 0.04 eV (3%), and bound every complex a little too weakly.", "charges_and_bond_orders": "Charges, Wiberg's bond orders (both in intrinsic atomic orbitals) and frontier levels are ωB97M-V's in SMD. Atoms are numbered by their lines in that point's own structure, and angles are in degrees.", "free_energies": "A free energy adds to each method's energy the zero-point and thermal terms of a rigid rotor and harmonic oscillator, with Grimme's free-rotor entropy for soft modes, at 1 mol/L. Each state is the lowest arrangement that was found for it, with no symmetry number or entropy of conformers, so values are for one bond. Changes of conformer and of hydrogen bonds, the moves of protons away from an intermediate's centre or within the reactants' and products' complexes, and a metal's uptake of water are all taken to be fast.", "barriers_and_rates": "The barrier is the largest rise in free energy along the path, from the separate reactants, their complex, or any intermediate that is reached before that rise's top. B3LYP-D4, with estimated thermal terms, judges which minima off the path are so reached. But where such a minimum seemed deep enough to raise the barrier, and its way in lay within about 30 kJ/mol of that top, ωB97M-V at 25 °C settles it for all methods. Every method's barrier is along the path that is lowest by ωB97M-V, which needn't be its own lowest. Rates are Eyring's, with no tunnelling or recrossing. The continuum is that of pure water at 25 °C at every temperature, which is a rough stand-in for a hot or concentrated bath, and its own entropy is counted in the energy. Bringing molecules together costs a gas's entropy here, so a barrier from the separate reactants probably grows too fast with temperature, by roughly 15 kJ/mol in 100 K, and these rates give no reliable activation energy."}, "known_errors": "These calculations missed their check against measurements, in every method. On 31 measured rates of molecules in water, ωB97M-V's barriers are 13 kJ/mol (17%) off on average, which is over a hundredfold in rate. It orders 49 of 53 clearly different pairs of molecules' rates rightly, but its differences are about as far off as the measured ones are large. Against 19 etch rates of Si, Ge and their compounds, each taken as one site's barrier, it's 27 kJ/mol (30%) off, and orders only 16 of 21 clear pairs rightly, so it doesn't predict selectivities. Its 22 activation energies are 30 kJ/mol (51%) too low on average. No molecule tested an oxidation, fluoride's attack on Si, or any bond of Si or Ge but Si–O, and nothing tested HfO₂, ZrO₂, a low-k film or any III–V compound but AlN. For Si–O bonds, ωB97M-V's barriers are 13 kJ/mol (19%) too high on average for four methylsiloxanes with H₃O⁺ and OH⁻, but 30 (30%) too low against six etch rates of silica. Water's own path also runs in such a bath, so a barrier above water's doesn't mean that this etchant slows the step. In our own tests, three new searches in place of the one, with an earlier and less thorough way of following them up, moved 102 barriers by 4 kJ/mol (6%) on average, 13 of them by over 10, and by at most 26. Converging and vibrating the structures again in a triple-zeta basis on every atom moved 21 smaller cases' barriers by 1.2 kJ/mol (1.4%) on average, and by at most 4. The forces leave out the grid's response. Adding it, on a finer grid, moved 34 structures' free energies by 0.3 kJ/mol on average (0.4% of a typical barrier), and by at most 3.", "separate_reactants": {"about": "The zero of every level is the cluster alone at 1 mol/L, and the etchant together with its waters at 1 mol/L, each in the continuum.", "cluster": {"centre": "Si3", "centre's_charge": 1.41, "centre's_neighbours": [{"atoms": "Si3–O4", "group": "O(Si), which leaves", "length_ang": 1.635, "bond_order": 0.73, "charge": -1.02, "hydrogen_bonds_accepted": 0}, {"atoms": "Si3–O2", "group": "O(Si)", "length_ang": 1.636, "bond_order": 0.73, "charge": -1.02, "hydrogen_bonds_accepted": 0, "angle_from_the_leaving_atom": 110}, {"atoms": "Si3–H9", "group": "H", "length_ang": 1.476, "bond_order": 0.88, "charge": -0.2, "angle_from_the_leaving_atom": 108}, {"atoms": "Si3–H10", "group": "H", "length_ang": 1.477, "bond_order": 0.87, "charge": -0.2, "angle_from_the_leaving_atom": 110}], "highest_filled_eV": -10.707, "lowest_empty_eV": 0.926}, "etchant_with_its_waters": {"molecules": "OH⁻ + 3 H₂O", "highest_filled_eV": -9.85}}, "mechanism": "associative: the centre takes a new group, and the bond breaks afterwards", "lowest_path_found": [{"point": "the reactants' complex", "molecules": "Si₃H₈O₂ + OH⁻ + 3 H₂O", "free_energy_at_25_C_kJ_per_mol": {"ωB97M-V": 38.5, "PBE0-D3(BJ)": 37.7, "r²SCAN-D4": 36.5, "LC-ωPBE-D3(BJ)": 40.7, "CCSD(T)": 40.7, "ωB97M-V in C-PCM": 44.2}, "energy_without_thermal_terms_by_ωB97M-V_kJ_per_mol": -23.8, "centre": "Si3", "centre's_charge": 1.37, "centre's_neighbours": [{"atoms": "Si3–O4", "group": "O(Si), which leaves", "length_ang": 1.642, "bond_order": 0.73, "charge": -1.01, "hydrogen_bonds_accepted": 1}, {"atoms": "Si3–O2", "group": "O(Si)", "length_ang": 1.642, "bond_order": 0.73, "charge": -1.01, "hydrogen_bonds_accepted": 1, "angle_from_the_leaving_atom": 110}, {"atoms": "Si3–H13", "group": "H", "length_ang": 1.479, "bond_order": 0.87, "charge": -0.19, "angle_from_the_leaving_atom": 109}, {"atoms": "Si3–H14", "group": "H", "length_ang": 1.471, "bond_order": 0.89, "charge": -0.17, "angle_from_the_leaving_atom": 108}], "imaginary_modes_counted_as_real_per_cm": ["47i"]}, {"point": "saddle 1", "what": "Between the two ends of its descents, Si3–O6 forms and H20 moves from O6 to O7.", "unstable_mode_per_cm": "159i", "that_mode_mostly_changes": ["O7–H20", "Si3–O6", "O6–H20"], "free_energy_at_25_C_kJ_per_mol": {"ωB97M-V": 40.1, "PBE0-D3(BJ)": 42.4, "r²SCAN-D4": 35.6, "LC-ωPBE-D3(BJ)": 43.7, "CCSD(T)": 48.1, "ωB97M-V in C-PCM": 35.3}, "energy_without_thermal_terms_by_ωB97M-V_kJ_per_mol": -24.0, "centre": "Si3", "centre's_charge": 1.34, "centre's_neighbours": [{"atoms": "Si3–O4", "group": "O(Si), which leaves", "length_ang": 1.671, "bond_order": 0.67, "charge": -1.01, "hydrogen_bonds_accepted": 1}, {"atoms": "Si3–O2", "group": "O(Si)", "length_ang": 1.712, "bond_order": 0.61, "charge": -1.04, "hydrogen_bonds_accepted": 0, "angle_from_the_leaving_atom": 97}, {"atoms": "Si3–O6", "group": "OH₂", "length_ang": 2.166, "bond_order": 0.27, "charge": -0.78, "hydrogen_bonds_accepted": 0, "angle_from_the_leaving_atom": 83}, {"atoms": "Si3–H13", "group": "H", "length_ang": 1.477, "bond_order": 0.86, "charge": -0.21, "angle_from_the_leaving_atom": 117}, {"atoms": "Si3–H14", "group": "H", "length_ang": 1.473, "bond_order": 0.87, "charge": -0.2, "angle_from_the_leaving_atom": 117}], "other_changing_bonds": [{"atoms": "O6–H20", "length_ang": 1.095, "bond_order": 0.55}, {"atoms": "O7–H20", "length_ang": 1.371, "bond_order": 0.31}], "other_imaginary_modes_counted_as_real_per_cm": ["13i"]}, {"point": "intermediate 1", "what": "an adduct", "molecules": "Si₃H₉O₃⁻ + 3 H₂O", "free_energy_at_25_C_kJ_per_mol": {"ωB97M-V": -2.1, "PBE0-D3(BJ)": 4.7, "r²SCAN-D4": -1.9, "LC-ωPBE-D3(BJ)": 6.5, "CCSD(T)": 1.5, "ωB97M-V in C-PCM": -6.0}, "energy_without_thermal_terms_by_ωB97M-V_kJ_per_mol": -83.2, "centre": "Si3", "centre's_charge": 1.32, "centre's_neighbours": [{"atoms": "Si3–O4", "group": "O(Si), which leaves", "length_ang": 1.808, "bond_order": 0.5, "charge": -1.02, "hydrogen_bonds_accepted": 1}, {"atoms": "Si3–O2", "group": "O(Si)", "length_ang": 1.827, "bond_order": 0.49, "charge": -1.03, "hydrogen_bonds_accepted": 1, "angle_from_the_leaving_atom": 176}, {"atoms": "Si3–O7", "group": "OH", "length_ang": 1.708, "bond_order": 0.66, "charge": -0.89, "hydrogen_bonds_accepted": 1, "angle_from_the_leaving_atom": 89}, {"atoms": "Si3–H13", "group": "H", "length_ang": 1.492, "bond_order": 0.83, "charge": -0.23, "angle_from_the_leaving_atom": 92}, {"atoms": "Si3–H14", "group": "H", "length_ang": 1.483, "bond_order": 0.84, "charge": -0.23, "angle_from_the_leaving_atom": 88}]}, {"point": "saddle 2", "what": "Between the two ends of its descents, Si3–O4 breaks.", "unstable_mode_per_cm": "82i", "that_mode_mostly_changes": ["Si3–O4"], "free_energy_at_25_C_kJ_per_mol": {"ωB97M-V": 16.6, "PBE0-D3(BJ)": 19.7, "r²SCAN-D4": 12.3, "LC-ωPBE-D3(BJ)": 24.5, "CCSD(T)": 21.8, "ωB97M-V in C-PCM": 12.3}, "energy_without_thermal_terms_by_ωB97M-V_kJ_per_mol": -58.8, "centre": "Si3", "centre's_charge": 1.35, "centre's_neighbours": [{"atoms": "Si3–O4", "group": "O(Si), which leaves", "length_ang": 2.445, "bond_order": 0.18, "charge": -1.03, "hydrogen_bonds_accepted": 2}, {"atoms": "Si3–O2", "group": "O(Si)", "length_ang": 1.685, "bond_order": 0.65, "charge": -1.03, "hydrogen_bonds_accepted": 0, "angle_from_the_leaving_atom": 176}, {"atoms": "Si3–O7", "group": "OH", "length_ang": 1.661, "bond_order": 0.73, "charge": -0.9, "hydrogen_bonds_accepted": 1, "angle_from_the_leaving_atom": 84}, {"atoms": "Si3–H13", "group": "H", "length_ang": 1.476, "bond_order": 0.85, "charge": -0.21, "angle_from_the_leaving_atom": 78}, {"atoms": "Si3–H14", "group": "H", "length_ang": 1.471, "bond_order": 0.86, "charge": -0.21, "angle_from_the_leaving_atom": 76}]}, {"point": "the products' complex", "molecules": "Si₂H₅O₂⁻ + SiH₄O + 3 H₂O", "free_energy_at_25_C_kJ_per_mol": {"ωB97M-V": -8.4, "PBE0-D3(BJ)": -10.5, "r²SCAN-D4": -14.1, "LC-ωPBE-D3(BJ)": -4.7, "CCSD(T)": -7.6, "ωB97M-V in C-PCM": -7.9}, "energy_without_thermal_terms_by_ωB97M-V_kJ_per_mol": -75.8, "centre": "Si3", "centre's_charge": 1.36, "centre's_neighbours": [{"atoms": "Si3–O4", "group": "OH(Si), which leaves", "length_ang": 3.635, "bond_order": 0, "charge": -0.93, "hydrogen_bonds_accepted": 1}, {"atoms": "Si3–O2", "group": "O(Si)", "length_ang": 1.661, "bond_order": 0.68, "charge": -1.02, "hydrogen_bonds_accepted": 0}, {"atoms": "Si3–O6", "group": "O", "length_ang": 1.602, "bond_order": 0.91, "charge": -1.02, "hydrogen_bonds_accepted": 3}, {"atoms": "Si3–H13", "group": "H", "length_ang": 1.488, "bond_order": 0.85, "charge": -0.23}, {"atoms": "Si3–H14", "group": "H", "length_ang": 1.491, "bond_order": 0.85, "charge": -0.23}]}], "barrier": {"at_25_C_kJ_per_mol": {"ωB97M-V": 40.1, "PBE0-D3(BJ)": 42.4, "r²SCAN-D4": 36.5, "LC-ωPBE-D3(BJ)": 43.7, "CCSD(T)": 48.1, "ωB97M-V in C-PCM": 44.2}, "range_over_the_methods_kJ_per_mol": 11.6, "that_range_as_percent_of_ωB97M-V's_barrier": 29, "by_ωB97M-V_it_runs": "from the separate reactants to saddle 1", "its_parts_by_ωB97M-V_kJ_per_mol": {"energy_in_a_vacuum": -79.8, "the_continuum": 55.8, "zero_point_energy": 7.8, "thermal_enthalpy": -3.1, "minus_T_times_entropy": 59.4}, "the_same_rise_by_the_structures'_B3LYP-D4_kJ_per_mol": 47.7}, "rates": [{"celsius": 25, "barrier_by_ωB97M-V_kJ_per_mol": 40.1, "log10_of_the_rate_per_second_with_1_mol_per_L_of_etchant": {"ωB97M-V": 5.8, "PBE0-D3(BJ)": 5.4, "r²SCAN-D4": 6.4, "LC-ωPBE-D3(BJ)": 5.1, "CCSD(T)": 4.4, "ωB97M-V in C-PCM": 5.0}, "log10_of_the_dilute_rate_constant_from_the_separate_reactants_by_ωB97M-V_L_per_mol_s": 5.8}, {"celsius": 80, "barrier_by_ωB97M-V_kJ_per_mol": 50.8, "log10_of_the_rate_per_second_with_1_mol_per_L_of_etchant": {"ωB97M-V": 5.4, "PBE0-D3(BJ)": 5.0, "r²SCAN-D4": 6.0, "LC-ωPBE-D3(BJ)": 4.8, "CCSD(T)": 4.2, "ωB97M-V in C-PCM": 4.9}}], "net_reaction": {"about": "That bond's reaction with the neutral reagent, between separate molecules in the continuum with no explicit water, each at 1 mol/L but for water, which is pure. Against eight measured equilibria, ωB97M-V's net reactions are 28 kJ/mol (109%) too favourable for the four in which HF replaces a borate's OH, and 6 (47%) off on average for the rest.", "smiles": "O + [SiH3]O[SiH2]O[SiH3] >> O[SiH2]O[SiH3] + O[SiH3]", "free_energy_at_25_C_kJ_per_mol": {"ωB97M-V": 3.7, "PBE0-D3(BJ)": 4.7, "r²SCAN-D4": 2.9, "LC-ωPBE-D3(BJ)": 6.5, "CCSD(T)": 6.2, "ωB97M-V in C-PCM": 3.8}, "energy_without_thermal_terms_by_ωB97M-V_kJ_per_mol": 17.4}, "starts_in_the_search": 9273, "series": ["Si–OSiH₃, with OSiH₃ or H on the centre, in which what changes is the number of H groups on the centre", "SiH₂(OSiH₃)–OSiH₃ with each etchant"], "structures_ang": {"the separate cluster": ["Si 0.548 -2.071 0.782", "O 0.091 -0.633 1.444", "Si -0.015 0.991 1.271", "O 0.068 1.395 -0.311", "Si -0.510 1.224 -1.845", "H 1.959 -2.357 1.134", "H 0.407 -2.004 -0.694", "H -0.331 -3.131 1.326", "H 1.122 1.634 1.957", "H -1.312 1.419 1.835", "H 0.535 0.589 -2.682", "H -1.727 0.377 -1.837", "H -0.835 2.566 -2.381"], "the reactants' complex": ["Si -0.782 -2.765 0.232", "O -1.304 -1.235 -0.133", "Si -1.427 -0.154 -1.363", "O 0.047 0.483 -1.702", "Si 1.547 0.065 -2.276", "O 2.159 0.067 1.411", "O 0.146 3.113 -0.247", "O -1.788 0.308 2.400", "O 0.319 1.810 2.015", "H 0.533 -2.671 0.909", "H -0.651 -3.552 -1.017", "H -1.775 -3.386 1.136", "H -1.943 -0.850 -2.561", "H -2.298 0.943 -0.914", "H 1.949 -1.240 -1.702", "H 1.486 -0.041 -3.754", "H 2.494 1.128 -1.881", "H 1.696 -0.779 1.333", "H 0.119 2.379 -0.882", "H 1.439 0.740 1.667", "H -1.777 -0.257 1.610", "H -0.976 0.907 2.280", "H 0.219 2.647 0.652", "H 0.567 2.340 2.785"], "saddle 1": ["Si 3.235 1.821 -0.050", "O 1.756 1.939 0.639", "Si 0.204 1.344 0.234", "O 0.690 0.274 -0.955", "Si 0.208 -0.135 -2.475", "O -1.773 0.618 -0.274", "O -2.012 -1.658 0.640", "O -2.732 -1.369 3.153", "O 0.547 -2.360 0.530", "H 3.769 0.436 0.017", "H 3.216 2.240 -1.477", "H 4.163 2.715 0.688", "H -0.410 2.612 -0.208", "H -0.131 0.764 1.546", "H -0.758 -1.258 -2.455", "H -0.399 1.029 -3.166", "H 1.420 -0.562 -3.215", "H -0.435 -2.142 0.562", "H -2.606 -2.198 0.099", "H -1.927 -0.393 0.115", "H -2.465 -1.509 2.188", "H -2.029 -1.791 3.667", "H 0.933 -1.590 0.083", "H -2.465 1.173 0.116"], "intermediate 1": ["Si 0.932 2.132 2.682", "O 0.869 1.397 1.231", "Si 0.180 -0.213 0.712", "O -0.442 -1.793 0.089", "Si -1.904 -2.496 0.280", "O 0.017 0.703 -2.735", "O -1.072 0.592 -0.128", "O 0.684 -2.026 -2.410", "O 1.757 2.455 -1.192", "H 1.543 3.478 2.524", "H -0.422 2.305 3.283", "H 1.752 1.367 3.664", "H -0.088 -0.604 2.126", "H 1.469 -0.507 0.040", "H -2.527 -2.108 1.576", "H -1.753 -3.975 0.256", "H -2.848 -2.123 -0.809", "H 1.484 2.144 -0.298", "H -1.075 1.541 0.066", "H -0.531 0.698 -1.920", "H 0.275 -2.018 -1.508", "H 0.114 -2.606 -2.937", "H 1.253 1.883 -1.806", "H 0.333 -0.227 -2.784"], "saddle 2": ["Si -3.674 0.843 1.228", "O -2.250 0.091 1.527", "Si -0.864 -0.368 0.686", "O 1.227 -1.043 -0.386", "Si 1.717 -2.548 -0.071", "O 2.715 1.046 0.193", "O -0.997 0.636 -0.630", "O 0.678 2.923 -0.130", "O 0.673 -0.080 -2.713", "H -4.380 0.228 0.074", "H -3.471 2.286 0.939", "H -4.527 0.714 2.435", "H -1.112 -1.799 0.417", "H 0.171 -0.043 1.681", "H 1.457 -2.947 1.347", "H 3.185 -2.727 -0.295", "H 1.033 -3.570 -0.924", "H 2.167 0.219 0.009", "H -0.454 0.438 -1.429", "H 2.973 0.973 1.124", "H 1.028 -0.525 -1.878", "H -0.044 2.287 -0.306", "H 1.298 0.635 -2.907", "H 1.454 2.331 0.009"], "the products' complex": ["Si 0.023 -0.862 3.121", "O 0.286 -1.809 1.808", "Si -0.227 -2.180 0.273", "O 1.499 0.777 -0.949", "Si 1.995 1.663 0.344", "O -0.410 -0.870 -0.632", "O -2.053 1.083 0.215", "O -1.493 -0.599 -3.037", "O 0.248 1.605 -3.337", "H -1.133 -1.378 3.898", "H -0.261 0.537 2.717", "H 1.236 -0.891 3.971", "H 0.814 -3.104 -0.254", "H -1.507 -2.931 0.418", "H 2.433 0.790 1.465", "H 0.919 2.555 0.852", "H 3.140 2.494 -0.101", "H 0.741 0.090 -0.808", "H -1.445 0.351 -0.081", "H -1.606 1.469 0.983", "H -1.130 -0.761 -2.117", "H -2.416 -0.340 -2.898", "H -0.417 0.880 -3.331", "H 0.763 1.433 -2.519"]}, "run_times": ["search by a learned potential (OrbMol-v2) plus a model of solvation (24 atoms): 823 s on 32 vCPUs (AMD EPYC).", "convergence of saddles, with the descents to their ends, by B3LYP-D4 in C-PCM water, in PySCF, 2 runs (24 atoms): 509 to 604 s each on 8 vCPUs (Intel Xeon).", "relaxation of the lowest candidates by B3LYP-D4 in C-PCM water, in PySCF, 3 runs (24 atoms): 298 to 404 s each on 8 vCPUs (AMD EPYC).", "vibrations by B3LYP-D4 in C-PCM water, in PySCF, 5 runs (24 atoms): 471 to 809 s each on 16 vCPUs (AMD EPYC, Intel Xeon).", "search by a learned potential (OrbMol-v2) plus a model of solvation, 2 runs (11 to 13 atoms): 119 to 298 s each on 16 vCPUs (AMD EPYC).", "relaxation of the lowest candidates by B3LYP-D4 in C-PCM water, in PySCF, 5 runs (3 to 13 atoms): 17 to 348 s each on 4 vCPUs (AMD EPYC).", "vibrations by B3LYP-D4 in C-PCM water, in PySCF, 5 runs (3 to 13 atoms): 7 to 270 s each on 4 vCPUs (AMD EPYC, Intel Xeon).", "search by a learned potential (OrbMol-v2) plus a model of solvation, 3 runs (3 to 10 atoms): 10 to 256 s each on 4 vCPUs (AMD EPYC).", "def2-TZVPD single points in PySCF, in four functionals in SMD water, and in ωB97M-V also in C-PCM and a vacuum, 10 runs (3 to 24 atoms): 18 to 634 s each on 4 vCPUs (AMD EPYC)."]}